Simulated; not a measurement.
{"formula": "BaHfSi3O9", "space_group": "P-6c2", "property": "point defect", "of": {"defect": "Fe on Hf's site"}, "method": {"name": "r²SCAN supercell at one k-point, searched from several starting structures in PBEsol, corrected for its size, and set against HSE06's band edges", "program": "VASP 6.6.1, with our DFT code for the band edges and the permittivity, and pydefect 0.10.1 for the correction", "known_error": "Twenty-nine levels of Ti to Cu, nearly all in tetrahedral semiconductors, were 0.2 eV from measured ones on average, but both in gaps of over 3.5 eV were 0.8 too high; formation energies were 0.5 eV off for Schottky and Frenkel pairs, nearly all in halides, and a like calculation of neutral oxygen vacancies was 0.8 eV off."}, "notes": ["Charges from +2 to −4 were calculated, in a supercell of 84 atoms whose images lie 10.0 Å apart. There, at one mean-value k-point, away from Γ, VASP relaxed 34 defect structures with PBEsol, and then, with r²SCAN, the best at each charge that the defect held. A relaxation stops, often at its first step in the second functional, once it is predicted to gain under 4 meV more in the first or 8 meV in the second, and that gain is counted. One that runs out of steps may have up to 50 meV left. The size correction (after Kumagai and Oba) uses a static permittivity of 8.5 to 8.9 by axis.", "Only the nearest neighbours are listed, so longer bonds may be left out.", "The remaining notes are on the crystal's structure and ground state.", "The gap in r²SCAN is typically 20 to 30% too narrow, by our tests."], "caution": "Some of these results are doubtful; see the notes after them.", "values": {"stable_charges": null, "transition_levels": null}, "structure": {"cell": {"a": 6.772, "c": 10.021}, "sites": [["Ba", "2a", 0, 0, 0], ["Hf", "2c", "1/3", "2/3", 0], ["Si", "6k", 0.4443, 0.0529, 0.25], ["O", "6k", 0.4202, 0.2827, 0.25], ["O", "12l", 0.0869, 0.4081, 0.1165]], "relaxed_in": "r²SCAN", "starting_structure": "a calculated one from the Materials Project"}, "ground_state": {"method": "r²SCAN", "program": "our DFT code", "energy_above_hull_meV_per_atom": 0, "magnetic_order": "none"}, "notes_on_the_results": {"notes": ["The band edges are HSE06's, by our DFT code, 6.5 eV apart. Aligned by the mean electrostatic potential, HSE06's valence-band top lies 0.81 eV below r²SCAN's, and its conduction-band bottom 0.36 eV above r²SCAN's, whose gap is 5.31 eV with the supercell's settings. These values leave out spin–orbit coupling, which hardly changes the ground state's gap. Unless it is said below, a deep level stays put while those edges move, so its depth changes by that edge's shift.", "The defect's levels aren't settled, since at a charge of +2 a run didn't finish or didn't settle.", "The study goes on without counting those runs of the defect, so none of the numbers below is settled. That leaves no calculated state at a charge of +2, though one there may be stable. It may lie far lower, so any formation energy below may be far too high, and any charge beyond those that were calculated is a guess. As the Fermi level rises through the gap, the defect's charge goes from +1 to 0, then −1, then −2. (+1/0) lies 1.35 eV above the valence-band top and 5.12 eV below the conduction-band bottom. (0/−1) lies 1.80 eV above the valence-band top and 4.67 eV below the conduction-band bottom. (−1/−2) lies 5.34 eV above the valence-band top and 1.14 eV below the conduction-band bottom.", "At a charge of −2, with four unpaired electrons and 95% of the atoms' spin on one Fe, it has 6 O at 2.07 to 2.17 Å, where Hf had 6 O at 2.07 Å. At a charge of −1, with five unpaired electrons and 87% of the atoms' spin on one Fe, it has 6 O at 2.02 Å, where Hf had 6 O at 2.07 Å. At a charge of 0, with four unpaired electrons and 89% of the atoms' spin on one Fe, it has 6 O at 1.90 to 2.02 Å, where Hf had 6 O at 2.07 Å. At a charge of +1, with three unpaired electrons and 88% of the atoms' spin on one Fe, it has 6 O at 1.87 Å, where Hf had 6 O at 2.07 Å.", "Formation energy, not settled: 0.55 eV with the Fermi level in mid-gap (0.63 eV at the valence-band top and −3.83 eV at the conduction-band bottom), under the conditions of growth that favour the defect most, with chemical potentials, counted from the elements at 0 K, of −2.57 eV for Fe and −9.72 eV for Hf, in equilibrium with O₂ gas at 1000 K and 1 bar, solid BaSi₂O₅ from the Materials Project, solid Fe₂O₃ from the Materials Project and solid SiO₂ from the Materials Project. Where the energy is below zero, the defect would form until it had moved the Fermi level.", "At a charge of 0 the defect can capture an electron from the conduction-band bottom, which frees 4.67 eV. Its luminescence isn't settled, since its levels aren't, so these numbers are only for information. The atoms then move, by 2.6 amu^½ Å in mass-weighted distance, and give 0.97 eV to phonons, so the emission peaks at 3.70 eV. Of that relaxation, 0.41 eV is the correction for the cell's size, mostly for the ions' polarisation beyond it. The motion and its forces are only those within the cell. By the forces that set off that motion, the phonons' mean energy is 92 meV, and so the Huang–Rhys factor is 11. That makes the band 0.71 eV wide at half its height in the cold, and 0.73 eV at 300 K. The two states' parabolas cross 3.5 eV up, which is the classical barrier to capture without light. Any error in HSE06's gap passes into these energies.", "At a charge of −3 at least one starting structure didn't settle, or rearranged the whole cell, and is left out. Where Fe has a partly filled d or f shell, its levels are less sure, since r²SCAN misplaces such a shell."]}, "run_times": {"this_property": ["Our DFT code, r²SCAN single point (28 atoms, 48 k-points): 12 s on 4 vCPUs (AMD EPYC 9R45).", "Our DFT code, HSE06 single point with band energies (28 atoms, 18 k-points, bands at 1 k-point): 69 s on 16 vCPUs (AMD EPYC).", "Our DFT code, r²SCAN single point with band energies (28 atoms, 75 k-points, bands at 4 k-points): 25 s on 4 vCPUs (AMD EPYC).", "Our DFT code, r²SCAN DFPT Γ-point phonons, permittivity and Born charges with their ground state (28 atoms, 48 k-points, further k-points of its own for the field's response): 93 s on 16 vCPUs (AMD EPYC).", "pydefect, finite-size charge corrections, 35 runs: 2 to 3 s each on 4 vCPUs, summing to 81 s.", "Its runs, timed or not, include those on the perfect crystal, and any on an element, but not those behind its hull of competing phases."]}}